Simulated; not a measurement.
{"formula": "BiOCl", "space_group": "P4/nmm", "property": "point defect", "of": {"defect": "Yb on Bi's site"}, "method": {"name": "r²SCAN+rVV10 supercell at one k-point, searched from several starting structures in PBEsol, corrected for its size, and set against HSE06's band edges", "program": "VASP 6.6.1, with our DFT code for the band edges and the permittivity, and pydefect 0.10.1 for the correction", "known_error": "Levels of a 4f shell weren't checked against measurement, but in r²SCAN Eu's lay 1.1 and 2.9 eV nearer the valence band, in two crystals, than an empirical model of spectra puts them; formation energies were 0.5 eV off for Schottky and Frenkel pairs, nearly all in halides, and a like calculation of neutral oxygen vacancies was 0.8 eV off."}, "notes": ["Charges from +3 to −1 were calculated, in a supercell of 48 atoms whose images lie 10.7 Å apart. There, at one mean-value k-point, away from Γ, VASP relaxed 17 defect structures with PBEsol, and then, with r²SCAN+rVV10, the best at each charge that the defect held. A relaxation stops, often at its first step in the second functional, once it is predicted to gain under 4 meV more in the first or 8 meV in the second, and that gain is counted. One that runs out of steps may have up to 50 meV left. The size correction (after Kumagai and Oba) uses a static permittivity of 12 to 59 by axis.", "Each charge's spin was chosen at a k-point that splits degenerate levels, and in PBEsol unless another came close there, so a higher one may be the true one. Only the nearest neighbours are listed, so longer bonds may be left out.", "The remaining notes are on the crystal's structure and ground state.", "Without spin–orbit coupling, a wide gap in r²SCAN+rVV10 of an oxide of Bi is typically within about 10% of the measured edge of absorption.", "With spin–orbit coupling a gap in r²SCAN+rVV10 is usually too narrow, so it needn't be nearer the real one than the gap without."], "caution": "Some of these results are doubtful; see the notes after them.", "values": {"stable_charges": null, "transition_levels": null, "formation_energy_with_fermi_level_at_valence_band_top_eV": null, "formation_energy_with_fermi_level_in_mid_gap_eV": null}, "structure": {"origin_choice": 2, "cell": {"a": 3.887, "c": 7.377}, "sites": [["Bi", "2c", 0.25, 0.25, 0.17], ["O", "2a", 0.75, 0.25, 0], ["Cl", "2c", 0.25, 0.25, 0.6492]], "relaxed_in": "r²SCAN+rVV10", "starting_structure": "a measured one from the Crystallography Open Database"}, "ground_state": {"method": "r²SCAN+rVV10", "program": "our DFT code", "energy_above_hull_meV_per_atom": 0, "magnetic_order": "none"}, "notes_on_the_results": {"notes": ["The band edges are HSE06's, by our DFT code, 3.6 eV apart. Aligned by the mean electrostatic potential, HSE06's valence-band top lies 0.43 eV below r²SCAN+rVV10's, and its conduction-band bottom 0.18 eV above r²SCAN+rVV10's, whose gap is 2.96 eV with the supercell's settings. These values leave out spin–orbit coupling, which narrows the ground state's gap by 0.33 eV. Unless it is said below, a deep level stays put while those edges move, so its depth changes by that edge's shift.", "The defect's levels aren't settled, since at a charge of +3 and +1 a run didn't finish or didn't settle.", "The study goes on without counting those runs of the defect, so none of the numbers below is settled. As the Fermi level rises through the gap, the defect's charge goes from +3 to 0, then −1. (+3/0) lies 0.34 eV above the valence-band top and 3.24 eV below the conduction-band bottom. It takes more than one electron at once (negative U), and there the charge +2 lies 0.33 eV higher and +1 lies 0.70 eV higher. (0/−1) lies 2.99 eV above the valence-band top and 0.59 eV below the conduction-band bottom. A missing state could only deepen the acceptor level.", "At a charge of −1, it has 4 O at 2.44 Å and 5 Cl at 2.89 to 3.30 Å, where Bi had 4 O at 2.31 Å and 4 Cl at 3.05 Å. At a charge of 0, with one unpaired electron and 89% of the atoms' spin on one Yb, it has 4 O at 2.29 Å and 4 Cl at 2.89 Å, where Bi had 4 O at 2.31 Å and 4 Cl at 3.05 Å. At a charge of +3, with two unpaired electrons and 89% of the atoms' spin on one Yb and two O, it has 4 O at 2.29 to 2.41 Å and 5 Cl at 2.69 to 3.01 Å, where Bi had 4 O at 2.31 Å and 4 Cl at 3.05 Å, and lies 0.5 Å off the site, and one O atom has moved 0.8 Å off its site, and two O have formed a bond of 1.37 Å.", "Formation energy, not settled: 0.07 eV with the Fermi level in mid-gap (−0.94 eV at the valence-band top and −0.52 eV at the conduction-band bottom), under the conditions of growth that favour the defect most, with chemical potentials, counted from the elements at 0 K, of −4.94 eV for Yb and 0.00 eV for Bi, in equilibrium with solid YbOCl from the Materials Project. Where the energy is below zero, the defect would form until it had moved the Fermi level.", "At a charge of −1 the defect can capture a hole from the valence-band top, which frees 2.99 eV. Its luminescence isn't settled, since its levels aren't, so these numbers are only for information. The atoms then move, by 3.5 amu^½ Å in mass-weighted distance, and give 0.63 eV to phonons, so the emission peaks at 2.36 eV. Of that relaxation, 0.30 eV is the correction for the cell's size, mostly for the ions' polarisation beyond it. The motion and its forces are only those within the cell. By the forces that set off that motion, the phonons' mean energy is 39 meV, and so the Huang–Rhys factor is 16. That makes the band 0.37 eV wide at half its height in the cold, and 0.46 eV at 300 K. The two states' parabolas cross 2.2 eV up, which is the classical barrier to capture without light. Any error in HSE06's gap passes into these energies.", "At a charge of +3, +2 and +1 at least one starting structure didn't settle, or rearranged the whole cell, and is left out. Where Yb has a partly filled d or f shell, its levels are less sure, since r²SCAN misplaces such a shell. Spin–orbit coupling is left out, though it is strong in the f shell of Yb."]}, "run_times": {"this_property": ["Our DFT code, r²SCAN single point, 2 runs (6 atoms): 3 s (72 k-points) and 6 s (384 k-points) on 4 vCPUs (AMD EPYC).", "Our DFT code, r²SCAN single point with band energies, 4 runs (6 atoms, 72 k-points): from 4 s (bands at 10 k-points) to 7 s (bands at 51 k-points) on 4 vCPUs (AMD EPYC), summing to 22 s.", "Our DFT code, HSE06 single point with band energies (6 atoms, 75 k-points, bands at 4 k-points): 16 s on 16 vCPUs (AMD EPYC).", "Our DFT code, r²SCAN single point with band energies (6 atoms, 216 k-points, bands at 4 k-points): 6 s on 4 vCPUs (AMD EPYC).", "Our DFT code, r²SCAN DFPT Γ-point phonons, permittivity and Born charges with their ground state (6 atoms, 72 k-points, further k-points of its own for the field's response): 26 s on 4 vCPUs (AMD EPYC).", "Our DFT code, r²SCAN DFPT Γ-point phonons with their ground state (6 atoms, 300 k-points): 18 s on 16 vCPUs (AMD EPYC).", "pydefect, finite-size charge corrections, 19 runs: 2 to 4 s each on 4 vCPUs (AMD EPYC), summing to 48 s.", "Its runs, timed or not, include those on the perfect crystal, and any on an element, but not those behind its hull of competing phases."]}}